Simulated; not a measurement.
{"fragment": "HCO", "formula": "CHO", "covered_by": "O*, 6 in the cell, or 5.9 a nm²", "face": "Ru(0001)", "about": "Part of a network of reactions for the thermal atomic layer deposition of Ru on itself. The slab was cut from the crystal at rev-vdW-DF2's lattice (a = 2.711, c = 4.276 Å), and is 6.4 Å thick, with its lowest 50% of atoms held. In rev-vdW-DF2's tests of this slab with Cl, CO and an adatom, a finer k-mesh than the energies' moved an energy of adsorption by up to 0.01 eV (0.5%), a wider cell (where the site was the same) by 0.01 eV (0.6%), and more held layers by 0.07 eV (3.3%), where the percentages are of those energies' mean size.", "method": "Plane-wave PAW DFT in our DFT code. rev-vdW-DF2 made the structures and vibrations, from starts that learned potentials proposed, and r²SCAN+rVV10, optB88-vdW and RPBE are single points on those structures. optB88-vdW is close kin to rev-vdW-DF2, so their agreement shows little. RPBE has no dispersion, so it binds large fragments too weakly, to the slab and to each other. A star marks what is adsorbed. Energies are electronic, with no zero-point energy unless they say so. PET-MAD ran with D3 dispersion. The slab is Ru64, with its lowest 32 atoms held, in a cell of 1.02 nm² by 22.5 Å, with a dipole correction. Its k-mesh is 2×2 shifted for structures and 3×3 shifted for energies, which are extrapolated from a Gaussian smearing of 0.2 eV. Each energy had a search for lower electronic states. rev-vdW-DF2's also tested for a magnet, and the other methods have spin only where it found one. In a bond or a structure the slab's atoms are marked (s) and the layer's (l), and z is from the slab's highest atom under the layer alone. Atoms count as bonded within 1.22 times the sum of their covalent radii plus 0.1 Å, and hollows of different stacking aren't told apart. Wavenumbers are with the slab held still, so by the reduced mass the stretch of a bond to one of its atoms is too low, by up to about half where that atom is much the lighter. The layer is held still too, so the stretch of a heavy atom's bond to one of its light atoms can be several times too low. The layer's copies are spectators, and whatever the equation names is added to them. Every structure has that same count, which stay whole on the slab but are arranged anew, and its energy is taken against the layer alone, as its own search arranged it, which needn't be the lowest way. What is added can squeeze the spectators into the rest of a small cell, which can cost more than on a wide face at this coverage. Only a metal atom that is added, bare or in a complex, may bond to spectators, and not if one of its ligands is their like. Any other bond to one counts as another species, and so as another step. Whether such a layer would form, or last at a process's temperature, isn't tested here.", "the_layer_alone_in_rev-vdW-DF2": {"copies_by_their_bonds": {"O to 3 Ru": 6}}, "known_errors": ["Against 9 binding energies of H, O and small molecules on Ru, Rh and Ir, derived from measurements, the mean absolute error was 0.33 eV (29% of the mean size) in rev-vdW-DF2, 0.49 (43%) in r²SCAN+rVV10, 0.33 (29%) in optB88-vdW and 0.29 (25%) in RPBE. In rev-vdW-DF2, all of them were too strong. RPBE's error is mostly that of NH₃ and two alkanes, which it binds too weakly or not at all. In rev-vdW-DF2, 7 differences between them of over 0.2 eV (0.61 on average) were 25% off, and 100% had the right sign. So rev-vdW-DF2 missed our pass mark (0.2 eV and 25%, with differences under 50% off and 85% right in sign). Trends between faces are barely tested. No measured case had a halogen, a precursor or a large ligand, or was on Mo or a compound.", "That check is of clean faces. Among spectators only two values were checked, water's binding among O on Ru and CO's barrier to burning among O on Rh (with 0.44 of a layer, against the measured 0.5), and the mean absolute error was 0.18 eV (20% of the mean size) in rev-vdW-DF2, 0.33 (37%) in r²SCAN+rVV10, 0.18 (21%) in optB88-vdW and 0.27 (30%) in RPBE. These are too few for a pass.", "A lower arrangement may exist. A fragment that is no step's reactant has seldom had such a start.", "Of 161 random states and tops on covered faces, a search twice as long from another seed found one lower by over 0.1 eV for 29 (18%), by 1.12 eV at most, and only a higher one for 25. It found one for 1 of the 2 that had none.", "In 14 random cases with no spin in the narrower cells, VASP's r²SCAN+rVV10 gave the saddles' heights over their two ends within 0.008 eV of this program's on average (1.0% of their mean size), and 0.04 eV at worst."], "search": "The learned potential PET-MAD relaxed 72 starts, and then 32 changes to the lowest. Some were set aside, as it bonded to a spectator (9 starts); it broke up (7 starts). Another learned potential relaxed the lowest again. DFT relaxed 5 of the proposed structures.", "reaction": "CH4(g) + H2O(g) → HCO* + 2.5 H2(g)", "its_energy_eV": {"covered": {"rev-vdW-DF2": 1.18, "r²SCAN+rVV10": 1.29, "optB88-vdW": 1.16, "RPBE": 1.99, "range": "0.83 eV, 59% of their mean size (0.13 eV without RPBE)", "signs": "agree"}, "clean": {"rev-vdW-DF2": 1.14, "r²SCAN+rVV10": 1.23, "optB88-vdW": 1.13, "RPBE": 1.88}}, "rise_from_the_clean_face_eV": {"rev-vdW-DF2": 0.04, "r²SCAN+rVV10": 0.06, "optB88-vdW": 0.03, "RPBE": 0.11, "range": "0.08 eV, of values near zero (0.03 eV without RPBE)", "signs": "too near zero to tell"}, "in_rev-vdW-DF2": {"bonded": "C to 3 Ru; O to 1 Ru", "bonded_on_the_clean_face": "C to 2 Ru; O to 2 Ru", "bonds_to_the_slab_Å": {"C1–Ru(s)": [2.14, 2.15, 2.52], "O3–Ru(s)": [2.07]}, "own_bonds_Å": {"C1–H2": 1.11, "C1–O3": 1.29}, "bader_charge_e": -0.4, "bader_charges_e": {"C1": 0.49, "H2": 0.1, "O3": -1.0}, "work_function_eV": {"the_layer_alone": 5.8, "with_it": 5.75}, "wavenumbers_cm-1": "202 241 364 372 528 744 1188 1252 2903", "to_the_nearest_spectators_Å": ["C1–O(l) 2.72", "C1–O(l) 2.77", "C1–O(l) 2.92"], "structure_Å": "C1 0.00 0.00 1.63; H2 -0.58 0.36 2.50; O3 1.10 -0.62 1.87; Ru(s) -1.11 -0.83 0.00; Ru(s) 0.17 1.47 0.06; Ru(s) 1.57 -0.86 -0.14; O(l) -1.20 2.41 1.23; O(l) -1.06 -2.51 1.14; O(l) 1.71 2.31 1.14"}, "doubts": ["Some of these results are doubtful; see the notes after them."], "notes_on_the_results": {"doubts": ["In rev-vdW-DF2 2 of 5 starts of HCO* on the clean face didn't stay as they were. The lowest of those became CO* + H*, 1.00 eV below the given state, which may be short-lived."]}, "run_times": ["a search for a fragment's layers with the learned potential PET-MAD (82 atoms): 707 s on 16 vCPUs (AMD EPYC).", "anneals by molecular dynamics, and relaxations with a learned potential, and not DFT (70 atoms): 83 s on one shared H100.", "relaxations with a learned potential, and not DFT, 2 runs (70 to 73 atoms): 1 s each on one shared H100.", "rev-vdW-DF2 relaxation of a slab in our DFT code, 9 runs (70 to 73 atoms): 28 to 142 s each on 16 vCPUs (AMD EPYC, Intel Xeon).", "rev-vdW-DF2 single point on a slab in our DFT code, with a search for lower electronic states, 3 runs (70 to 73 atoms): 16 to 481 s each on 16 vCPUs (AMD EPYC, Intel Xeon).", "a search for a fragment's poses with the learned potential PET-MAD (67 atoms): 106 s on 16 vCPUs (AMD EPYC).", "a search for a fragment's poses among spectators with the learned potential PET-MAD (73 atoms): 289 s on 16 vCPUs (Intel Xeon).", "r²SCAN+rVV10 single point on a slab in our DFT code, with a search for lower electronic states, 2 runs (70 to 73 atoms): 106 to 304 s each on 16 vCPUs (AMD EPYC, Intel Xeon).", "optB88-vdW single point on a slab in our DFT code, with a search for lower electronic states, 2 runs (70 to 73 atoms): 38 to 55 s each on 16 vCPUs (AMD EPYC).", "RPBE single point on a slab in our DFT code, with a search for lower electronic states, 2 runs (70 to 73 atoms): 28 to 54 s each on 16 vCPUs (AMD EPYC).", "rev-vdW-DF2 force constants of an adsorbate by finite differences in our DFT code (73 atoms): 259 s on 16 vCPUs (AMD EPYC)."]}